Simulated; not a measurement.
{"formula": "LiPb2SbTe4", "space_group": "P2/m", "property": "effective masses", "method": {"name": "r²SCAN+rVV10 without spin–orbit coupling or phonons, as the bare bands' conductivity masses, averaged over each edge's carriers at 300 K", "program": "The DFT code and BoltzTraP2 26.3.1", "known_error": "Our tests don't cover masses that fail their checks, or that are from a gap under 0.1 eV."}, "notes": ["The remaining notes are on the crystal's structure and ground state.", "Without spin–orbit coupling, the gap in r²SCAN+rVV10 of a compound of Pb, Bi or Po can be far wider than the real one, as it is in PbTe and Bi₂Te₃."], "caution": "Some of these results are doubtful; see the notes after them.", "structure": {"cell": {"a": 7.647, "b": 4.448, "c": 7.692, "beta": 109}, "sites": [["Li", "1a", 0, 0, 0], ["Pb", "1f", 0, 0.5, 0.5], ["Pb", "1g", 0.5, 0, 0.5], ["Sb", "1e", 0.5, 0.5, 0], ["Te", "2m", 0.2506, 0, 0.7707], ["Te", "2n", 0.2414, 0.5, 0.2309]], "relaxed_in": "r²SCAN+rVV10", "starting_structure": "a calculated one from the Alexandria database"}, "values": {"electron_mass_mₑ": null, "hole_mass_mₑ": null}, "ground_state": {"method": "r²SCAN+rVV10", "program": "dft", "energy_above_hull_meV_per_atom": 34, "magnetic_order": "none"}, "notes_on_the_results": {"notes": ["Carrier masses, by BoltzTraP2 on the DFT code's bands in r²SCAN+rVV10 without spin–orbit coupling, whose gap is 0.07 eV. They are averaged over the carriers in all of a band edge's valleys at 300 K, with one relaxation time. Below, k is in the reciprocal axes of the conventional cell. The figures in these notes are only a guide, and aren't given as values.", "Electrons, whose edge lies at Γ: 0.075 mₑ along b, 0.11 at 10° from [101] and 0.38 at 11° from [10−1], with a harmonic mean of 0.12. Their density-of-states mass, with all bands and valleys, is 0.20 mₑ. At the edge's own wavevector, the next band lies 0.11 eV higher. Among the states within 0.1 eV of the edge, that vertical distance falls to about 0.06 eV.", "Holes, whose edge lies at a point near k = (0.07, 0, 0.47): 0.34 mₑ at 13° from [101], 0.55 along b and 0.72 at 13° from [10−1], with a harmonic mean of 0.49. Their density-of-states mass, with all bands and valleys, is 0.92 mₑ. At the edge's own wavevector, the next band lies 0.84 eV lower. Among the states within 0.1 eV of the edge, that vertical distance falls to about 0.67 eV.", "The interpolation failed our checks on a uniform k-mesh of 240 points, so these masses are from one of 616, with any finer points near the band edges.", "With a gap under 0.1 eV the masses are unsure, since a slight error in the levels could close it, or change a light mass greatly.", "The remaining notes are on the crystal's structure and ground state.", "Spin–orbit coupling takes the ground state's density of states at the Fermi level from 0.00 to 0.03 per eV per atom."]}, "run_times": {"this_property": ["r²SCAN+rVV10 single point with band energies, 11 runs (8 atoms, 96 k-points): from 6 s (bands at 72 k-points) to 27 s (bands at 320 k-points) on 16 vCPUs, summing to 2.9 min.", "r²SCAN+rVV10 single point with band energies, 2 runs (8 atoms, 96 k-points): 14 s (bands at 1 k-point) and 18 s (bands at 17 k-points) on 4 vCPUs (Intel Xeon).", "BoltzTraP2, band interpolation and Boltzmann transport (8 atoms, 4 bands, 590 irreducible k-points): 22 s on 4 vCPUs (AMD EPYC).", "BoltzTraP2, band interpolation and Boltzmann transport (8 atoms, 4 bands, 1,754 irreducible k-points): 2.3 min on 32 vCPUs (AMD EPYC).", "Together these used 2.1 vCPU-hours."]}}